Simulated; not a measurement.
{"formula": "CsAu3S2", "space_group": "P-3m1", "property": "dielectric response", "method": {"name": "r²SCAN perturbation theory for the field, and r²SCAN+rVV10 finite displacements for the vibrations, at 0 K", "program": "dft", "known_error": "In our tests against measurements, in r²SCAN, electronic permittivities over 5, in transition metals' compounds, were typically 16% too high (12 crystals), and static ones under 20 in those compounds were 13% off (10, mostly measured at room temperature)."}, "notes": ["The indices and the reflectance, at normal incidence, hold well below the gap and above the vibrations, and the polarisability is by Clausius and Mossotti's relation. A single permittivity is a mean over directions, and the single index and the reflectance follow from the mean electronic permittivity. The principal indices are listed lowest first, and the birefringence is their spread.", "Tensors have x along a and y in the plane of a and b, and a Born tensor is that of the atom at its site's listed position, with a row for each direction of the field.", "The listed frequencies are harmonic, at Γ and transverse, with each degenerate set given once. Stability away from Γ wasn't calculated.", "The values leave out spin–orbit coupling.", "The remaining notes are on the crystal's structure and ground state.", "The gap in r²SCAN+rVV10 is typically 20 to 30% too narrow, by our tests.", "With spin–orbit coupling a gap in r²SCAN+rVV10 is usually too narrow, so it needn't be nearer the real one than the gap without."], "caution": "The crystal's structure or ground state is in some doubt; see the notes after the results.", "values": {"static_permittivity": 7.56, "electronic_permittivity": 5.58, "ionic_permittivity": 1.98, "refractive_index": 2.36, "principal_refractive_indices": [2.077, 2.494, 2.494], "birefringence": 0.417, "reflectance_below_the_gap": 0.164, "electronic_polarisability_Å3_per_formula_unit": 24.1, "static_permittivity_tensor": [[8.21, 0, 0], [0, 8.21, 0], [0, 0, 6.26]], "electronic_permittivity_tensor": [[6.22, 0, 0], [0, 6.22, 0], [0, 0, 4.31]], "born_charges_e": [{"site": "Cs", "mean": 1.43, "tensor": [[1.5, 0, 0], [0, 1.5, 0], [0, 0, 1.29]]}, {"site": "Au", "mean": 0.2, "tensor": [[-0.46, 0, 0], [0, 0.92, 0.78], [0, 0.36, 0.14]]}, {"site": "S", "mean": -1.02, "tensor": [[-1.09, 0, 0], [0, -1.09, 0], [0, 0, -0.86]]}], "infrared_active_frequencies_cm-1": [50, 51, 58, 81, 93, 307, 334], "permittivity_that_each_adds": [0.58, 0.22, 0.93, 0.0, 0.02, 0.18, 0.04], "other_optical_frequencies_cm-1": [49, 290, 335], "highest_polar_longitudinal_frequency_cm-1": 338}, "structure": {"cell": {"a": 6.218, "c": 4.984}, "sites": [["Cs", "1a", 0, 0, 0], ["Au", "3f", 0.5, 0, 0.5], ["S", "2d", "1/3", "2/3", 0.2021]], "relaxed_in": "r²SCAN+rVV10", "starting_structure": "a measured one from the Crystallography Open Database"}, "ground_state": {"method": "r²SCAN+rVV10", "program": "dft", "energy_above_hull_meV_per_atom": 0, "magnetic_order": "none"}, "notes_on_the_results": {"notes": ["Of the 1.98 that the ions add to the mean permittivity, 0.93 comes from the vibration at 58 cm⁻¹ (kinetic energy 65% Cs and 34% Au), 0.58 from that at 50 cm⁻¹ (83% Cs and 16% Au) and 0.22 from that at 51 cm⁻¹ (82% Au and 18% Cs). The polar vibrations' mean frequency, weighted by what each adds and taken over inverse squares, is 57 cm⁻¹.", "The lowest optical vibration's kinetic energy is 100% Au, and the highest one's 100% S.", "The structure's symmetry forbids piezoelectricity.", "The remaining notes are on the crystal's structure and ground state.", "Learned potentials relaxed some other structures of this formula and put them higher, and DFT didn't calculate them, so one may still be lower."]}, "run_times": {"this_property": ["r²SCAN+rVV10 finite-difference Γ-point phonons with their ground state (6 atoms, 150 k-points): 22 s on 16 vCPUs (AMD EPYC).", "r²SCAN DFPT permittivity and Born charges with their ground state (6 atoms, 150 k-points, further k-points of its own for the field's response): 17 s on 16 vCPUs (AMD EPYC).", "Together these used 10 vCPU-minutes."]}}